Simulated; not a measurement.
{"formula": "Ti6VMn2", "space_group": "C2/m", "property": "magnetic ground state among collinear orders", "method": {"name": "r²SCAN", "program": "dft", "known_error": "On metals of V to Ni other than oxides and halides in our tests, it told rightly whether a magnet has a net moment or is an antiferromagnet in 82 of 96, made strong magnets' net moments 14% too large on average, and gave moments to 13 of 22 that have no magnetic order. Its competing phases and elements may have used any of our builds. Put on one zero, their energies agreed within 0.13 meV per atom in nine of ten, but about one magnetic run in fifty ended in another state."}, "notes": ["The moments are spins alone, and a site's is that within a sphere whose radius is about 0.4 of its atom's shortest bond.", "A label such as Ti1 counts that element's sites, in the structure's order.", "Plain r²SCAN's moments in the antiferromagnetic metals that we tested were about right where the measured ones are large, but 1 to 2 μB too high where those are about 2 μB or less. Plain r²SCAN also gives moments, small or large, to many metals that have no magnetic order."], "caution": "Some of these results are doubtful; see the notes after them.", "values": {"magnetic_order": "antiferromagnetic", "kind_of_order_is_decided_in_this_method": true, "net_moment_μB_per_formula_unit": 0.0, "site_moments_μB": {"Ti1": [0.34, -0.34], "Ti2": [0.27, -0.27], "Ti3": [0.42, -0.42], "V": [1.77, -1.77], "Mn": [2.9, -2.9]}, "list_of_orders": [{"order": "spins opposed in all of the Mn–V pairs at 2.55 Å, none at 4.47 Å and none of the Mn–Mn pairs at 5.83 Å", "energy_meV_per_magnetic_atom": -44}, {"order": "the ground state's order (spins opposed in all of the Mn–V pairs at 2.55 Å, none at 4.47 Å and all of the Mn–Mn pairs at 5.83 Å)", "energy_meV_per_magnetic_atom": -44}, {"order": "spins opposed in all of the Mn–V pairs at 2.55 Å, all at 4.47 Å and all of the Mn–Mn pairs at 5.83 Å", "energy_meV_per_magnetic_atom": -4.0}, {"order": "Mn opposed to V (spins opposed in all of the Mn–V pairs at 2.55 Å, all at 4.47 Å and none of the Mn–Mn pairs at 5.83 Å)", "energy_meV_per_magnetic_atom": 0}]}, "structure": {"cell": {"a": 10.237, "b": 3.044, "c": 9.54, "beta": 106.38}, "sites": [["Ti", "4i", 0.0162, 0, 0.3479], ["Ti", "4i", 0.3368, 0, 0.1187], ["Ti", "4i", 0.3088, 0, 0.4083], ["V", "2a", 0, 0, 0], ["Mn", "4i", 0.3509, 0, 0.8062]], "relaxed_in": "r²SCAN", "starting_structure": "a calculated one from the Alexandria database"}, "ground_state": {"method": "r²SCAN", "program": "dft", "energy_above_hull_meV_per_atom": 66}, "notes_on_the_results": {"notes": ["By their coarse meshes of k-points, the list's energies can be several meV off.", "Spins are opposed in all of the Mn–V pairs at 2.54 Å and in none of the Mn–Mn pairs at 3.04 Å. The spins form alternating (102) layers, 1.9 Å apart.", "This is the lowest state found from 28 collinear starts. The list's distances and energies, per V or Mn atom, are from rougher runs with fewer k-points, on one structure close to the final one. With the two compared states relaxed and with the full k-points, this state lies 32 meV per V or Mn atom below the state that parallel spins led to. The order that is lowest in the list ends 1.4 meV per V or Mn atom above this one. Some spins of a parallel start turned over by themselves, so there is no relaxed parallel state to compare with. The list leaves out further states, from +147 up."]}}